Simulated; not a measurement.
{"series": "The Σ25 (430)[001] symmetric tilt boundary in fcc crystals", "what_changes": "the crystal", "about": "These values are gathered from the members' own records, and the series may have further members that aren't given here. A pair of members is compared in the methods that have both. The methods disagree on it if two put it in opposite orders, each by more than any stated margin, and it's otherwise too close to tell if one is within that margin. Signs are counted likewise. A percentage is null where the mean size is within the margin. Agreement between methods doesn't show that they're right.", "quantities": [{"quantity": "the boundary's energy, in J/m²", "methods_and_checks": [{"for": ["Ag", "Al", "Au", "Cu", "Ir", "Rh"], "about": "DFT at 0 K in the DFT code, on the lowest form that a search with potentials found, but for any that was set aside. r²SCAN relaxed it, and PBEsol and RPBE are single points, scaled to their own bulk volumes. The parted faces keep the boundary's repeat, with no larger reconstruction, and may keep part of the boundary. This sort missed its lab check, of clean boundaries in metals. The median of three of our higher-energy boundaries stood for a polycrystal. The energies were measured hot, and ours are at 0 K. Works of separation are unchecked."}, {"for": ["Ni", "Pd", "Pt"], "about": "DFT at 0 K in the DFT code, on the lowest form that a search with potentials found, but for any that was set aside. The parted faces keep the boundary's repeat, with no larger reconstruction, and may keep part of the boundary. This sort missed its lab check, of clean boundaries in metals. The median of three of our higher-energy boundaries stood for a polycrystal. The energies were measured hot, and ours are at 0 K. Works of separation are unchecked."}], "members": [{"member": "Ag", "note": "The grains are distorted even in their middles (an atom's neighbours lie up to 0.14 Å from their places), so the two boundaries interact. ", "r²SCAN": 0.422, "PBEsol": 0.496, "RPBE": 0.338}, {"member": "Al", "r²SCAN": 0.522, "PBEsol": 0.447, "RPBE": 0.399}, {"member": "Au", "note": "The grains are distorted even in their middles (an atom's neighbours lie up to 0.23 Å from their places), so the two boundaries interact. ", "r²SCAN": 0.291, "PBEsol": 0.398, "RPBE": 0.244}, {"member": "Cu", "note": "The grains are distorted even in their middles (an atom's neighbours lie up to 0.13 Å from their places), so the two boundaries interact. ", "r²SCAN": 0.701, "PBEsol": 0.731, "RPBE": 0.571}, {"member": "Ir", "r²SCAN": 1.792, "PBEsol": 1.925, "RPBE": 1.631}, {"member": "Ni"}, {"member": "Pd"}, {"member": "Pt"}, {"member": "Rh", "r²SCAN": 1.427, "PBEsol": 1.545, "RPBE": 1.274}]}, {"quantity": "the work of separation, in J/m²", "methods_and_checks": [{"for": ["Ag", "Al", "Au", "Cu", "Ir", "Rh"], "about": "DFT at 0 K in the DFT code, on the lowest form that a search with potentials found, but for any that was set aside. r²SCAN relaxed it, and PBEsol and RPBE are single points, scaled to their own bulk volumes. The parted faces keep the boundary's repeat, with no larger reconstruction, and may keep part of the boundary. This sort missed its lab check, of clean boundaries in metals. The median of three of our higher-energy boundaries stood for a polycrystal. The energies were measured hot, and ours are at 0 K. Works of separation are unchecked."}, {"for": ["Ni", "Pd", "Pt"], "about": "DFT at 0 K in the DFT code, on the lowest form that a search with potentials found, but for any that was set aside. The parted faces keep the boundary's repeat, with no larger reconstruction, and may keep part of the boundary. This sort missed its lab check, of clean boundaries in metals. The median of three of our higher-energy boundaries stood for a polycrystal. The energies were measured hot, and ours are at 0 K. Works of separation are unchecked."}], "members": [{"member": "Ag", "note": "The grains are distorted even in their middles (an atom's neighbours lie up to 0.14 Å from their places), so the two boundaries interact. ", "r²SCAN": 1.8, "PBEsol": 1.98, "RPBE": 1.05}, {"member": "Al", "r²SCAN": 1.82, "PBEsol": 1.97, "RPBE": 1.51}, {"member": "Au", "note": "The grains are distorted even in their middles (an atom's neighbours lie up to 0.23 Å from their places), so the two boundaries interact. ", "r²SCAN": 1.87, "PBEsol": 2.12, "RPBE": 1.09}, {"member": "Cu", "note": "The grains are distorted even in their middles (an atom's neighbours lie up to 0.13 Å from their places), so the two boundaries interact. ", "r²SCAN": 3.14, "PBEsol": 3.3, "RPBE": 2.22}, {"member": "Ir", "r²SCAN": 4.66, "PBEsol": 4.97, "RPBE": 3.78}, {"member": "Ni"}, {"member": "Pd"}, {"member": "Pt"}, {"member": "Rh", "r²SCAN": 4.06, "PBEsol": 4.47, "RPBE": 3.23}]}, {"quantity": "the excess volume, in Å³/Å²", "methods_and_checks": [{"for": ["Ag", "Al", "Au", "Cu", "Ir", "Rh"], "about": "DFT at 0 K in the DFT code, on the lowest form that a search with potentials found, but for any that was set aside. r²SCAN relaxed it, and PBEsol and RPBE are single points, scaled to their own bulk volumes. The parted faces keep the boundary's repeat, with no larger reconstruction, and may keep part of the boundary. This sort missed its lab check, of clean boundaries in metals. The median of three of our higher-energy boundaries stood for a polycrystal. The energies were measured hot, and ours are at 0 K. Works of separation are unchecked."}, {"for": ["Ni", "Pd", "Pt"], "about": "DFT at 0 K in the DFT code, on the lowest form that a search with potentials found, but for any that was set aside. The parted faces keep the boundary's repeat, with no larger reconstruction, and may keep part of the boundary. This sort missed its lab check, of clean boundaries in metals. The median of three of our higher-energy boundaries stood for a polycrystal. The energies were measured hot, and ours are at 0 K. Works of separation are unchecked."}], "members": [{"member": "Ag", "note": "The grains are distorted even in their middles (an atom's neighbours lie up to 0.14 Å from their places), so the two boundaries interact. ", "r²SCAN": 0.19}, {"member": "Al", "r²SCAN": 0.31}, {"member": "Au", "note": "The grains are distorted even in their middles (an atom's neighbours lie up to 0.23 Å from their places), so the two boundaries interact. ", "r²SCAN": 0.26}, {"member": "Cu", "note": "The grains are distorted even in their middles (an atom's neighbours lie up to 0.13 Å from their places), so the two boundaries interact. ", "r²SCAN": 0.18}, {"member": "Ir", "r²SCAN": 0.35}, {"member": "Ni"}, {"member": "Pd"}, {"member": "Pt"}, {"member": "Rh", "r²SCAN": 0.26}]}]}